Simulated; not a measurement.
{"formula": "Ca2Zr7O16", "space_group": "R-3", "property": "large polarons", "method": {"name": "r²SCAN, by Fröhlich's model and Feynman's solution of it, from the band masses, the Born charges and the vibrations at Γ", "program": "dft", "known_error": "In our tests on six simple semiconductors and halides, the electrons' coupling lay within 20% of the value that follows from measurements in five (listed by Devreese, arXiv:cond-mat/0004497) and was half of it in CuCl (whose measured phonon we took from memory), and holes, edges of d or f bands and compounds of Pb, Bi or Po weren't tested."}, "notes": ["Masses are in electron masses, at the polar phonons' energy from each band edge, and α is the Fröhlich coupling. The model leaves out short-range forces, which can trap a carrier whatever its α.", "Here k is in the reciprocal vectors of the cell that is given.", "The remaining notes are on the crystal's structure and ground state.", "The gap in r²SCAN is typically 20 to 30% too narrow, by our tests."], "structure": {"cell": {"a": 6.368, "c": 26.512}, "sites": [["Ca", "6c", 0, 0, 0.3332], ["Zr", "3a", 0, 0, 0], ["Zr", "18f", 0.001, 0.3734, 0.8862], ["O", "6c", 0, 0, 0.2387], ["O", "6c", 0, 0, 0.425], ["O", "18f", 0.0084, 0.2901, 0.9599], ["O", "18f", 0.0141, 0.2906, 0.1361]], "relaxed_in": "r²SCAN", "starting_structure": "a guess, made by putting other elements into another crystal's structure, and relaxing or resizing it with learned potentials"}, "values": {"electron_frohlich_coupling": 5.16, "electron_polaron_binding_meV": 440, "electron_polaron_mass_m_e": null, "hole_frohlich_coupling": 4.87, "hole_polaron_binding_meV": 417, "hole_polaron_mass_m_e": null, "mean_longitudinal_polar_phonon_meV": 79}, "ground_state": {"method": "r²SCAN", "program": "dft", "energy_above_hull_meV_per_atom": 0, "magnetic_order": "none"}, "notes_on_the_results": {"notes": ["ε∞ is 4.48 and ε₀ is 21.1, and 1/ε∞ − 1/ε₀, as a mean over directions, is 0.176. The longitudinal polar modes that screen most lie between 66 and 92 meV.", "Electrons, at the zone-boundary point k = (0, 0.5, 1): the conductivity mass is 4.6, and α uses ⟨√m⟩² = 4.9. Summed over the polar modes, α is 5.16, and with a mean phonon of 79 meV the length √(ħ/2mω) is 3.1 Å. The polaron is bound by 440 meV, and its mass is 31. With the band's anisotropy, the coupling adds to the polaron's mass, to first order, as α = 6.81 would in a round band. By direction and band, the masses run from about 1.3 to 23 or more, so one mass stands for them only roughly. The polaron's mass counts as no value, since at so strong a coupling it rises steeply with any error in α, and the carrier may trap itself.", "Holes, at the zone-boundary point k = (0, 0, 1.5): the conductivity mass is 4.1, and α uses ⟨√m⟩² = 4.4. Summed over the polar modes, α is 4.87, and with a mean phonon of 80 meV the length √(ħ/2mω) is 3.3 Å. The polaron is bound by 417 meV, and its mass is 21. With the band's anisotropy, the coupling adds to the polaron's mass, to first order, as α = 5.98 would in a round band. By direction and band, the masses run from about 2.6 to 24 or more, so one mass stands for them only roughly. The polaron's mass counts as no value, since at so strong a coupling it rises steeply with any error in α, and the carrier may trap itself.", "Each band within 0.12 eV of an edge is calculated out to 0.4 Å⁻¹ from it, and interpolated smoothly between the calculated directions. The conductivity mass is from the carriers' mean squared speed in those bands, by Boltzmann's weights. Their kT is set to two fifths of the phonons' energy, so that a parabolic band's current would be carried at that energy.", "For the coupling and the range of masses, a band is taken as a parabola in each direction, which understates α and the polaron's mass where it flattens further out. Where it doesn't reach the phonons' energy, the parabola is fitted where it comes nearest to that, and is rough. In the coupling, a split-off band counts by its Boltzmann factor at 300 K, or is left out if it's over 0.04 eV away and flat in some direction. A polaron's mass is the conductivity mass times the factor that Feynman's whole solution gives for the ellipsoid that best fits its band."]}, "run_times": {"this_property": ["r²SCAN DFPT Γ-point phonons, permittivity and Born charges with their ground state (25 atoms, 32 k-points, 32-point k-mesh for the field's response in a reduced basis): 6.0 min on 16 vCPUs (AMD EPYC).", "r²SCAN single point with band energies, 2 runs (25 atoms, 32 k-points): 8 s (bands at 77 k-points) and 15 s (bands at 189 k-points) on 16 vCPUs (AMD EPYC).", "Together these used 1.7 vCPU-hours."]}}